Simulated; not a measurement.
{"formula": "GdCrB4", "space_group": "Pbam", "property": "electric field gradients and quadrupole couplings", "method": {"name": "r²SCAN", "program": "dft", "known_error": "In our tests on 74 crystals, none a known magnet or with a U, 83 quadrupole couplings lay typically 10% from the measured ones, but small ones can be far off, and in four salts with nearly degenerate d orbitals Fe's Mössbauer splittings were mostly 1.6 to 3 times too large."}, "notes": ["The gradients are for atoms at rest. Vzz is the tensor's principal value of largest size. A coupling is the size of eQVzz/h, for the isotope's tabulated quadrupole moment Q (Stone, IAEA, INDC(NDS)-0833, 2021). A site's number counts its element's sites in the structure's order.", "Spin–orbit coupling is left out, which can move the gradients at and beside Gd. In our tests it moved some heavy elements' by next to nothing, and Bi's in Bi₂Se₃ by over half.", "The gradient at Gd is less sure than the known error says: in our tests on three metals, Gd's was 0.4 to 1.6 times the measured one.", "The gradients are those of the magnetic state, whose order, uneven filling of the orbitals or slight distortion can give a site a gradient or an asymmetry that the structure's symmetry forbids. Where it makes a site's atoms differ, the largest is given. An NQR line leaves out the hyperfine field of that order, which would split it.", "The remaining notes are on the crystal's structure and ground state.", "r²SCAN can give a metal moments that are too large, or that the real one lacks, and can choose the wrong order."], "caution": "Some of these results are doubtful; see the notes after them.", "values": {"sites": {"Gd": {"Vzz_1e21_V_per_m2": -5.27, "asymmetry": 0.77, "isotope": "155Gd", "quadrupole_coupling_size_MHz": 162, "highest_NQR_line_MHz": 88.7}, "Cr": {"Vzz_1e21_V_per_m2": 2.5, "asymmetry": 0.46, "isotope": "53Cr", "quadrupole_coupling_size_MHz": 9.06, "highest_NQR_line_MHz": 4.68}, "B1": {"Vzz_1e21_V_per_m2": 0.51, "asymmetry": 0.93, "Vzz_axis": "along c", "isotope": "11B", "quadrupole_coupling_size_MHz": 0.503, "highest_NQR_line_MHz": 0.285}, "B2": {"Vzz_1e21_V_per_m2": 0.63, "asymmetry": 0.29, "Vzz_axis": "along c", "isotope": "11B", "quadrupole_coupling_size_MHz": 0.619, "highest_NQR_line_MHz": 0.314}, "B3": {"Vzz_1e21_V_per_m2": 0.56, "asymmetry": 0.81, "Vzz_axis": "along c", "isotope": "11B", "quadrupole_coupling_size_MHz": 0.549, "highest_NQR_line_MHz": 0.303}, "B4": {"Vzz_1e21_V_per_m2": -0.31, "asymmetry": 0.07, "Vzz_axis": "towards a neighbouring B", "isotope": "11B", "quadrupole_coupling_size_MHz": 0.302, "highest_NQR_line_MHz": 0.151}}}, "structure": {"cell": {"a": 5.974, "b": 11.537, "c": 3.484}, "sites": [["Gd", "4g", 0.1237, 0.1514, 0], ["Cr", "4g", 0.126, 0.4174, 0], ["B", "4h", 0.025, 0.6905, 0.5], ["B", "4h", 0.1125, 0.5463, 0.5], ["B", "4h", 0.1388, 0.9677, 0.5], ["B", "4h", 0.219, 0.8158, 0.5]], "relaxed_in": "r²SCAN", "starting_structure": "a calculated one from the Materials Project"}, "ground_state": {"method": "r²SCAN", "program": "dft", "energy_above_hull_meV_per_atom": 0, "magnetic_order": "antiferromagnetic", "kind_of_order_is_decided_in_this_method": false}, "notes_on_the_results": {"notes": ["By Löwdin's projections, B1's p orbital along the axis of Vzz holds 0.86 electrons, and the two across it 0.85 each on average; B2's p orbital along the axis of Vzz holds 0.89 electrons, and the two across it 0.86 each on average; B3's p orbital along the axis of Vzz holds 0.86 electrons, and the two across it 0.85 each on average. These counts move charge from anions to cations, so they compare only between sites with like neighbours, and to about 0.03 electron. In our tests an imbalance of under 0.2 electron followed the gradient poorly.", "At Gd and Cr, a coarser mesh of k-points may change the gradient by up to a quarter, or by 0.04 × 10²¹ V/m² where it is small.", "Where the asymmetry is near 1, Vzz's sign and axis say little.", "The remaining notes are on the crystal's structure and ground state.", "The magnetic order is undecided, since the lowest states are too close to rank with confidence."]}, "run_times": {"this_property": ["r²SCAN single point with electric field gradients, 2 runs (24 atoms, spin-polarised): 90 s (360 k-points) and 3.3 min (810 k-points) on 16 vCPUs (AMD EPYC).", "r²SCAN single point (24 atoms, 360 k-points, spin-polarised): 1.8 min on 16 vCPUs (AMD EPYC).", "Together these used 1.8 vCPU-hours."]}}